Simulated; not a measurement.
{"formula": "Mn3Co", "space_group": "Immm", "property": "orbital make-up of the electronic states", "method": {"name": "r²SCAN, with Löwdin's projections of the states", "program": "our DFT code", "known_error": "In our tests on 61 crystals, our DFT code and VASP agreed within 0.05 eV on a centre and 1 point on a share nine times in ten, but another choice of orbitals often changes a share by 10 to 60% of itself, and typically moves a centre by 0.1 eV, or by 0.3 for an early metal's d and 0.7 for a metal's p."}, "notes": ["Our DFT code projects the states on free atoms' orbitals, made orthogonal by Löwdin's method, and our own script averages over energy, so counts and shares are approximate.", "A shell's centre is the mean energy of the middle 80% of its filled states, over all its element's atoms, and its marks are the means around their 10% and 90% points. Its count includes its share of the bonds, so a formally empty shell has one too.", "Energies are from the Fermi level, and states are counted down to −12 eV. A shell may have gaps between its marks, so its centre is a mean and needn't be a level. Weight in a distant band can pull a mark far out, and the centre too.", "Densities of states are of both spins, and are converged to about 5%, except beside narrow peaks and in dips. Those at the Fermi level are averaged over about 0.1 eV, so beside a steep edge they take in its tail.", "The rest of the states lies in shells that aren't named, such as most elements' outer s, or in no orbital, as between the atoms. Most metals' empty p shells aren't projected on, so their neighbours' counts and shares take in part of that weight.", "The remaining notes are on the crystal's structure and ground state.", "r²SCAN puts the magnetic metals Cr, Fe and Co too low in energy beside many of their compounds, so one that has been made can seem unstable, most of all where that element is among its competing phases.", "r²SCAN can give a metal moments that are too large, or that the real one lacks, and can choose the wrong order.", "r²SCAN's large moments on Mn made several metals' volumes over 5% too large in our tests."], "caution": "The crystal's structure or ground state is in some doubt; see the notes after the results.", "structure": {"cell": {"a": 3.097, "b": 4.117, "c": 8.113}, "sites": [["Mn", "2a", 0, 0, 0], ["Mn", "4j", 0.5, 0, 0.2535], ["Co", "2c", 0.5, 0.5, 0]], "relaxed_in": "r²SCAN", "starting_structure": "a calculated one from the Open Quantum Materials Database"}, "values": {"filled_shells": {"Mn 3d": {"electrons_per_atom": 5.6, "centre_eV": -3.3, "lower_mark_eV": -4.8, "upper_mark_eV": -1.4}, "Co 3d": {"electrons_per_atom": 7.8, "centre_eV": -2.33, "lower_mark_eV": -4.3, "upper_mark_eV": -1.2}}, "states_at_the_fermi_level_per_eV_per_atom": 0.49, "mean_states_per_eV_per_atom_in_ranges_from_the_fermi_level": {"−1.5 to 0 eV": 0.7, "−0.3 to 0 eV": 0.42, "0 to 0.3 eV": 0.56, "0 to 1.5 eV": 1.03}, "shares_at_the_fermi_level_percent": {"Mn 3d": 57, "Co 3d": 10, "the rest": 33}, "states_at_the_fermi_level_per_eV_per_atom_of_its_element": {"Mn 3d": 0.37, "Co 3d": 0.19}}, "ground_state": {"method": "r²SCAN", "program": "our DFT code", "energy_above_hull_meV_per_atom": 46, "magnetic_order": "antiferromagnetic", "kind_of_order_is_decided_in_this_method": false}, "notes_on_the_results": {"notes": ["Within 1.5 eV of the Fermi level the density of states, per eV and atom and averaged over about 0.1 eV, is highest (1.86) at the lower end of that range. Within 1.5 eV of the Fermi level it is lowest (0.36) at −0.55 eV.", "The remaining notes are on the crystal's structure and ground state.", "The crystal's relaxation began in space group Fm-3m with 4 atoms in the primitive cell, and didn't keep that symmetry.", "The magnetic order is undecided, since the runs disagree on how the lowest states rank.", "Against the structure on which the magnetic orders were first compared, the lowest one's relaxation strains the crystal by up to 36.3%."]}, "run_times": {"this_property": ["Our DFT code, r²SCAN single point with density of states (8 atoms, 495 k-points, 2,688-point k-mesh for the density of states, spin-polarised): 68 s on 16 vCPUs (Intel Xeon)."]}}